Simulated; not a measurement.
{"formula": "Ba2Y(CO3)2F3", "space_group": "Pbcn", "property": "doping limits", "method": {"name": "r²SCAN supercells of the charged native defects, at one k-point, corrected for their size, and set against HSE06's band edges", "program": "VASP 6.6.1, with our DFT code for the band edges and the permittivity, and pydefect 0.10.1 for the correction", "known_error": "Where two crystals' limits differed by 0.75 eV or more, the one with the lower value had reached the higher measured carrier density in 26 of 26 p-type pairs, mostly against three oxides, and 36 of 47 n-type ones, and in wide gaps the limits can be too hopeful by 0.7 eV or more."}, "notes": ["A limit is the Fermi level at which the first of these native defects costs nothing, and says nothing of whether a dopant dissolves or is shallow. The growth may be as rich in F as the element is at 0 K, and isn't limited by the hot gas.", "Aligned by the mean electrostatic potential, HSE06's valence-band top lies 0.88 eV below r²SCAN's, and its conduction-band bottom 0.44 eV above r²SCAN's, whose gap is 6.05 eV with the supercell's settings. HSE06 can make a gap this wide too narrow, and both limits too hopeful. In our tests the limits were up to 0.7 eV too hopeful in main-group oxides and nitrides, and the gaps fell shortest in salts, while those of titanates and a tantalate were about right. The chemical potentials are bounded by the crystal's competing phases, calculated in our DFT code with r²SCAN at 0 K, and by O₂ at 1000 K and 1 bar, with free energies from CODATA and the NIST-JANAF tables. Any lower form of its own formula is ignored.", "The remaining notes are on the crystal's structure and ground state.", "The gap in r²SCAN is typically 20 to 30% too narrow, by our tests."], "values": {"host_band_gap_eV": 7.36, "p_type_limit_above_valence_band_eV": null, "n_type_limit_below_conduction_band_eV": null, "growth_for_these_limits": "the best for each doping"}, "structure": {"cell": {"a": 9.467, "b": 6.96, "c": 11.805}, "sites": [["Ba", "8d", 0.1203, 0.2382, 0.0711], ["Y", "4c", 0, 0.7726, 0.25], ["C", "8d", 0.1943, 0.4795, 0.3204], ["O", "8d", 0.0894, 0.4797, 0.8862], ["O", "8d", 0.1876, 0.4562, 0.7176], ["O", "8d", 0.202, 0.1197, 0.8552], ["F", "4c", 0, 0.1003, 0.25], ["F", "8d", 0.0941, 0.1504, 0.578]], "relaxed_in": "r²SCAN", "starting_structure": "a measured one from the Crystallography Open Database"}, "ground_state": {"method": "r²SCAN", "program": "our DFT code", "energy_above_hull_meV_per_atom": 0, "magnetic_order": "none"}, "notes_on_the_results": {"notes": ["The limits are from vacancies of Ba, Y, C, O and F; the vacancy of a whole CO₃ ion; interstitial Ba, Y, C, O and F; the antisites F on O, F on Ba, F on Y, F on C, O on Ba, O on Y, O on C, Ba on F, Ba on O, Y on F, Y on O, Y on Ba, C on F, C on O, O on F and Ba on Y. Net charges are in brackets, with any spin. With its electrons paired, each is taken at its usual charges, or, if it has none, at growing charges of both signs, up to one that is too great for it, and beyond 4 only as far as its ions' full charges lead. Unpaired electrons are tried where one of those states has a level for them. A listed state needn't be the defect's stable one anywhere in the gap, and at a high charge may include carriers that the host traps beside it. No molecular ion was calculated as an interstitial. The supercell has 112 atoms, and its images lie 11.7 Å apart. There, at one mean-value k-point, away from Γ, VASP relaxed 236 defect structures with PBEsol, and then, with r²SCAN, each defect's best at each charge that it held. A relaxation stops, often at its first step in the second functional, once it is predicted to gain under 4 meV more in the first or 8 meV in the second, and that gain is counted. One that runs out of steps may have up to 50 meV left. The size correction (after Kumagai and Oba) uses a static permittivity of 7.8 to 9.8 by axis.", "p-type limit: not settled, since a calculation gave no energy for interstitial F (+), which might pin first. The structures that did settle put it at 1.39 eV or more, counted from the valence-band top into the gap. With the Fermi level at that value, the F vacancy (+) costs nothing. This is with chemical potentials, counted from the elements at 0 K, of −7.06 eV for Ba, −9.83 eV for Y, −1.89 eV for C, −1.10 eV for O and −2.78 eV for F, in equilibrium with O₂ gas at 1000 K and 1 bar, solid BaCO₃ from the Materials Project, solid CO₂ from the Materials Project and solid Ba₄Y₃F₁₇ from the Materials Project.", "In that growth, with the Fermi level at the valence-band top, the formation energies, in the order in which the donors would pin it, are −1.39 eV for the F vacancy (+), −1.11 eV for Y on Ba (+), −1.98 eV for the CO₃ vacancy (2+), −0.91 eV for F on O (+), −1.71 eV for the O vacancy (2+), 0.26 eV for interstitial Y (3+), 0.38 eV for Ba on F (3+), 0.70 eV for Y on O (5+), 1.21 eV for interstitial Ba (2+), 2.51 eV for Y on O (4+, spin 1/2), 0.70 eV for the O vacancy (+, spin 1/2), 2.31 eV for C on F (3+), 2.40 eV for C on O (3+, spin 1/2), 3.16 eV for Ba on O (3+, spin 1/2), 3.52 eV for Y on O (3+), 3.83 eV for Y on F (3+, spin 1/2), 3.32 eV for C on O (2+), 3.83 eV for interstitial Y (2+, spin 1/2), 4.45 eV for C on F (2+, spin 1/2), 4.77 eV for Ba on O (2+), 4.91 eV for Ba on F (2+, spin 1/2), 2.62 eV for the CO₃ vacancy (+, spin 1/2), 6.81 eV for Y on O (2+, spin 1/2), 7.49 eV for Y on F (2+), 4.85 eV for C on F (+), 6.07 eV for C on O (+, spin 1/2), 6.34 eV for interstitial Ba (+, spin 1/2), 9.36 eV for Ba on F (+), 9.68 eV for Ba on O (+, spin 1/2), 10.39 eV for Y on O (+) and 11.50 eV for Y on F (+, spin 1/2). For interstitial C (4+), F on C (+), a lower form of Ba on F (3+), a lower form of Ba on O (2+), Ba on O (4+), Y on F (4+), a lower form of Y on O (5+), a lower form of C on F (2+, spin 1/2) and C on O (4+) there is only a rough estimate from PBEsol, by which each would pin the Fermi level later. Around the F vacancy (+), its nearest Y (at first 2.28 Å away) moves about 0.2 Å outwards, its 2 nearest Ba (at first 2.58 Å away) move about 0.1 Å outwards, and its 2 nearest O (at first 2.75 Å away) move about 0.5 Å inwards.", "n-type limit: not settled, since the atoms didn't settle around one form of F on Ba (3−), which might pin first. The structures that did settle put it at 2.67 eV or more, counted from the conduction-band bottom into the gap. With the Fermi level at that value, Ba on Y (−), the Ba vacancy (2−) and O on F (−) cost nothing. This is with chemical potentials, counted from the elements at 0 K, of −4.61 eV for Ba, −6.13 eV for Y, 0.00 eV for C, −2.55 eV for O and −4.01 eV for F, in equilibrium with elemental C and solid Ba₄Y₃F₁₇ from the Materials Project.", "In that growth, with the Fermi level at the conduction-band bottom, the formation energies, in the order in which the acceptors would pin it, are −2.67 eV for Ba on Y (−), −5.34 eV for the Ba vacancy (2−), −2.67 eV for O on F (−), −7.23 eV for the Y vacancy (3−), −4.30 eV for interstitial O (2−), −2.01 eV for interstitial F (−), −5.83 eV for F on Ba (3−), −6.16 eV for the C vacancy (4−), −7.43 eV for F on C (5−), −4.04 eV for O on Ba (3−, spin 1/2), −2.36 eV for the Y vacancy (2−, spin 1/2), −4.54 eV for F on C (4−, spin 1/2), −3.14 eV for F on Y (3−, spin 1/2), −3.01 eV for the C vacancy (3−, spin 1/2), −2.95 eV for O on Y (3−), −2.10 eV for C on F (3−), −1.29 eV for F on Ba (2−, spin 1/2), −0.67 eV for C on O (2−), −0.80 eV for C on O (3−, spin 1/2), −1.04 eV for C on O (4−), −0.27 eV for O on Ba (2−), −0.10 eV for interstitial O (−, spin 1/2), 0.27 eV for the F vacancy (2−, spin 1/2), 0.63 eV for C on F (2−, spin 1/2), 1.21 eV for O on Y (2−, spin 1/2), 1.60 eV for F on Y (2−), 1.74 eV for O on C (2−), 1.21 eV for the F vacancy (−), 1.39 eV for C on O (−, spin 1/2), 3.45 eV for F on C (2−, spin 1/2), 7.77 eV for Y on F (4−), 7.34 eV for Ba on F (3−), 7.92 eV for Y on F (3−, spin 1/2), 8.00 eV for Y on O (3−), 3.38 eV for C on F (−), 7.36 eV for Y on O (2−, spin 1/2), 7.61 eV for Ba on O (2−), 7.75 eV for Ba on F (2−, spin 1/2), 4.05 eV for O on Ba (−, spin 1/2), 8.49 eV for Y on F (2−), 4.36 eV for F on Ba (−), 5.48 eV for O on C (−, spin 1/2), 6.06 eV for O on Y (−), 8.14 eV for Y on O (−), 8.68 eV for Ba on O (−, spin 1/2), 8.85 eV for F on C (−), 9.41 eV for Ba on F (−, spin 1) and 9.54 eV for Y on F (−, spin 1/2). Where a defect costs more at a greater charge, by these energies it never takes that charge with the Fermi level in the gap. For a lower form of F on Y (2−), F on Y (4−), F on Y (−), F on C (3−), a lower form of F on C (5−), O on Ba (4−), O on Y (5−), O on C (4−), O on C (6−), O on C (3−), a lower form of Ba on O (2−) and a lower form of Y on F (2−) there is only a rough estimate from PBEsol, by which each would pin the Fermi level later. Ba on Y (−) has 3 F at 2.59 to 2.66 Å, 6 O at 2.69 to 2.85 Å and 2 C at 3.14 Å, where Y had 3 F at 2.28 Å, 6 O at 2.40 to 2.53 Å and 2 C at 2.87 Å.", "Interstitial Ba (3+), F on Ba (+), F on Y (2+), F on Y (+), F on C (3+), F on C (2+), O on Ba (2+), O on Ba (+), O on Y (+), O on C (2+), O on C (+), Y on Ba (2+), C on F (5+), C on F (4+), C on O (6+), C on O (5+) and the Ba vacancy (−) are left out, since each doesn't hold that charge here, and takes electrons from the valence band or from distant atoms. Ba on O (4−) and Ba on O (3−) are left out, since each doesn't hold that charge here, and gives electrons to the conduction band or to distant atoms. Whether a defect holds a charge was tested only in PBEsol or r²SCAN, so a state that is left out might be held with the Fermi level between r²SCAN's band edge and HSE06's. One of the runs for each of Y on F (4+), F on Ba (−), O on Ba (4−) and O on Y (5−) gave no usable energy, so a cheaper form may have been missed."]}, "run_times": {"this_property": ["Our DFT code, r²SCAN single point (56 atoms, 12 k-points): 17 s on 4 vCPUs (AMD EPYC 9R45).", "Our DFT code, HSE06 single point with band energies (56 atoms, 8 k-points, bands at 5 k-points): 6.5 min on 32 vCPUs (AMD EPYC).", "Our DFT code, r²SCAN single point with band energies (56 atoms, 45 k-points, bands at 4 k-points): 25 s on 16 vCPUs (AMD EPYC).", "Our DFT code, r²SCAN DFPT Γ-point phonons, permittivity and Born charges with their ground state (56 atoms, 12 k-points, further k-points of its own for the field's response): 4.3 min on 16 vCPUs (AMD EPYC).", "pydefect, finite-size charge corrections, 318 runs: 2 to 6 s each on 4 vCPUs, summing to 15 min.", "Our DFT code, r²SCAN DFPT permittivity and Born charges with their ground state (56 atoms, 12 k-points, further k-points of its own for the field's response): 35 s on 16 vCPUs (AMD EPYC).", "Our DFT code, RPA@r²SCAN dielectric matrix at one q-point with its ground state (56 atoms, 2 k-points, 3,245 empty bands, 100 eV screening cutoff): 5.3 min on 16 vCPUs (AMD EPYC).", "Our DFT code, DD-RSH-CAM single point (56 atoms, 8 k-points): 3.3 min on 32 vCPUs (AMD EPYC).", "Our DFT code, DD-RSH-CAM's screened stand-in single point with band energies (56 atoms, 8 k-points, bands at 5 k-points): 6.5 min on 32 vCPUs (AMD EPYC).", "Its runs, timed or not, include those on the perfect crystal, and any on an element, but not those behind its hull of competing phases."]}}